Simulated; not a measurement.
{"formula": "HfN", "space_group": "P6_3/mmc", "property": "relaxed structure and formation energy", "method": {"name": "r²SCAN", "program": "dft", "known_error": "On compounds other than oxides and halides in our tests, it missed measured formation enthalpies by 0.06 eV per atom and volumes by 1.6% on average. Its competing phases and elements may have used any of our builds. Put on one zero, their energies agreed within 0.13 meV per atom in nine of ten, but about one magnetic run in fifty ended in another state."}, "notes": ["A learned potential took the relaxation's first steps, and DFT finished it. No distortion of lower symmetry was looked for, except any that an order of spins or orbitals brings, so the crystal may be unstable against one.", "The values with spin–orbit coupling rest on a further run, with no atom moved. All the others leave it out.", "The hull is built from a list of measured and predicted phases of these elements, in the same method. Most of those were relaxed by a learned potential and then loosely by DFT, which in a few left the potential's cell as it was.", "In our tests the cohesive energies of 22 transition metals missed by 0.4 eV per atom on average, and a compound carries its elements' errors in proportion.", "The states at the Fermi level are averaged over about 0.1 eV.", "The formation energy is relative to hcp Hf and N₂ molecules.", "The relaxed crystal is itself among the listed phases, one from the Materials Project."], "caution": "Some of these results are doubtful; see the notes after them.", "structure": {"cell": {"a": 3.144, "c": 5.426}, "sites": [["Hf", "2c", "1/3", "2/3", 0.25], ["N", "2a", 0, 0, 0]], "relaxed_in": "r²SCAN", "before_relaxation": {"source": "a calculated one from the Alexandria database", "space_group": "P6_3/mmc", "cell": {"a": 3.152, "c": 5.445}, "sites": [["Hf", "2c", "1/3", "2/3", 0.25], ["N", "2a", 0, 0, 0]]}}, "values": {"formation_energy_eV_per_atom": -1.866, "energy_above_hull_meV_per_atom": 52, "cohesive_energy_eV_per_atom": 7.44, "band_gap_eV": 0.0, "states_at_fermi_level_per_eV_per_atom": 0.22, "unenhanced_sommerfeld_coefficient_mJ_per_K2_per_mol_of_atoms": 0.52, "density_g_per_cm3": 13.76, "volume_Å3_per_atom": 11.61, "magnetic_order": "none", "formation_energy_with_spin_orbit_eV_per_atom": -1.862, "band_gap_with_spin_orbit_eV": 0.0, "states_at_fermi_level_with_spin_orbit_per_eV_per_atom": 0.22, "dimensions_of_bonding": 3, "is_polar": false, "nearest_neighbours_Å": {"Hf–N": 2.27}, "neighbours": {"Hf": "6 N at 2.27 Å and 12 Hf (6 at 3.14 and 6 at 3.26 Å) [HfN₆ trigonal prism]", "N": "6 Hf at 2.27 Å"}, "lowest_mixture_of_other_formulas": [{"formula": "Hf11N12", "space_group": "P-1", "share_of_atoms": 0.821, "formation_energy_eV_per_atom": -1.911, "structure_is_from": "OQMD"}, {"formula": "Hf3N2", "space_group": "R-3m", "share_of_atoms": 0.179, "formation_energy_eV_per_atom": -1.608, "structure_is_from": "the Materials Project"}], "energy_above_that_mixture_meV_per_atom": -9}, "measured": ["Measured on HfN (Fm-3m): Sommerfeld coefficient 1.36 mJ/(K²·mol of atoms) (nearly stoichiometric composition).", "Measured on HfN (B1, Fm-3m): Sommerfeld coefficient 1.36 mJ/(K²·mol of atoms) (low-temperature specific heat).", "Measured on HfN (Fm-3m): band gap 0 eV (a metal, no gap).", "Measured on HfN (NaCl type, Fm-3m): cohesive energy 8.03 eV per atom.", "Measured on HfN (cubic, Fm-3m): density 13.9 g/cm³.", "Measured on HfN (cubic, Fm-3m): density 13.94 g/cm³ (theoretical (X-ray) density).", "Measured on HfN (cubic, Fm-3m): density 13.84 g/cm³ (theoretical).", "Measured on HfN (Fm-3m): formation enthalpy -369.3 kJ/mol (298 K).", "Measured on HfN (cubic, Fm-3m): formation enthalpy -373.6 kJ/mol (298 K).", "Measured on HfN (Fm-3m): formation enthalpy -1.914 eV/atom (298 K).", "Measured on HfN (Fm-3m): volume 11.53 Å³/atom (diffraction)."], "notes_on_the_results": {"notes": ["Through its 6 N, Hf shares edges with 12 Hf, and corners with 6 Hf (Hf–N–Hf 180°).", "The crystal lies 52 meV per atom above another structure of this formula, one from OQMD in space group P6_3/mmc too but with its atoms arranged differently. That structure has a formation energy of −1.918 eV per atom and 11.6 Å³ per atom, and is listed with 8 atoms in its primitive cell. On its own mesh of k-points, that structure's gap is zero in r²SCAN.", "Another structure of this formula, a measured one (COD 1539063) in space group Fm-3m, lies 13 meV per atom below the crystal.", "No lower state came from starting with parallel spins. The first, coarse run had moments, which died in the relaxation."]}, "run_times": {"relaxation_and_ground_state": ["The learned potential PET-MAD, first guess at the structure, which DFT may not use (4 atoms): 17 s on 4 vCPUs (AMD EPYC).", "r²SCAN single point, 4 runs (4 atoms): from 6 s (847 k-points, light settings) to 8 s (847 k-points, spin-polarised, light settings) on 4 vCPUs (AMD EPYC), summing to 29 s.", "r²SCAN relaxation (4 atoms, 1,008 k-points, spin-polarised, 6 steps): 14 s on 4 vCPUs (AMD EPYC).", "r²SCAN relaxation (4 atoms, 5,292 k-points, 5 steps): 8 s on 16 vCPUs (AMD EPYC).", "r²SCAN single point with band energies (4 atoms, 1,176 k-points, bands at 348 k-points): 11 s on 4 vCPUs (AMD EPYC).", "r²SCAN single point with density of states (4 atoms, 3,564 k-points): 12 s on 4 vCPUs (AMD EPYC).", "r²SCAN+SOC single point with density of states (4 atoms, 3,564 k-points): 17 s on 16 vCPUs (AMD EPYC).", "Together these used 12 vCPU-minutes."]}}